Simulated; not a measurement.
{"material": "amorphous TiO₂ on monolayer MoS₂", "family": "amorphous insulators on monolayer channels", "design": {"channel": "MoS2", "host": "Ti", "guest": null, "share": 0.2, "nitrogen": 0}, "what": "one periodic stack of amorphous TiO₂ and monolayer MoS₂, with two interfaces", "formula": "Mo12Ti38H8O80S24", "method": "A stack is periodic, with one perfect trigonal prismatic sheet of 12 formula units between the two faces of a film of the insulator. The film was melted and quenched alone by the learned potential PET-MAD, with every mass set to 25 u, and four hydrogens on each face, which extra anions balance (two H₂O in an oxide). Restraints kept it within 21 Å, the anions apart, and each hydrogen on an anion near its face. That potential, with D3's dispersion, laid the sheet on the film and set the stack's height. Then r²SCAN+rVV10 relaxed its atoms for up to about eight steps at Γ, and r²SCAN at one other k-point lined up the sheet and the film's middle by the potentials at their atoms. The insulator's edges are medians over 6 cells of the glass alone, which PET-MAD quenched and r²SCAN relaxed. They are from PBE0 with 1/ε∞ of exact exchange, in one snapshot of PET-MAD's zero-point and 300 K vibrations. The sheet is cut from the 2H crystal, as r²SCAN+rVV10 relaxes that. Its edges are the free sheet's in HSE06, each moved as spin–orbit coupling moves r²SCAN's. The code is our DFT code, but for the crystal, the spin–orbit shifts and the glass's ε∞, which are VASP's.", "check_against_measurements": {"summary": "This method failed its check, against 20 barriers for holes by photoemission on MoS₂ and WS₂ of one or more layers. A change of insulator was 1.31 eV off (root mean square), where 0.5 was allowed and predicting no change gives 1.28. The values were 1.0 eV off, and the worst, one each of TiO₂ and ZnO, 2.5 eV. Three changes of channel on silica were 0.95 eV off, against 0.57. Six conduction edges by internal photoemission were from 0.4 eV too low to 1.4 eV too high. These figures are from before hydrogen was tethered to the anions in the melt. The channel's gap, which the barrier for electrons subtracts, is unchecked, as are the density, the permittivity and the bonds.", "properties": {}}, "caveats": ["The barriers rest on the dipoles of the film's faces, which the potential and the assumed amount of hydrogen set, and the standard errors leave that out. The potential feels no long-range field, and nothing keeps a film unpolarised. So a stack's barriers are for the film's middle, between faces whose own can differ by 2 eV. An insulator that is grown on a sheet may meet it quite differently, and its screening of the sheet's gap isn't included.", "A stack has a gap if r²SCAN gives it over 0.3 eV at its one k-point. The others are averaged in, and the mean is unsound if they are the majority.", "By our own rule, a cell is partly crystallised if its cations' strongest Bragg peak is over half a perfect crystal's. Glassy ones have 0.15 to 0.4 of it, and some lie between.", "The hybrid's gaps of these glasses can miss those of real films by about 2 eV either way. Silica's is 9.9 eV against a measured 8.9 (Afanas'ev and Stesmans, 2000).", "The quick quench leaves defects in some films, such as molecules of water, or silicon with under four anions."], "against_photoemission": "In this design's mean, the barrier for holes is within 0.1 eV of one group's measured value. In this design's estimate for four sheets, against channels of more than one layer, the barrier for holes is 2.46 eV above one group's measured value. Those two groups' measurements conflict by about 2.5 eV, once the calculated change with thickness is allowed for.", "this_stack": {"electron_barrier_ev": 0.818, "hole_barrier_ev": 1.756, "r2scan_gap_at_one_k_point_ev": 2.121}, "mean_of_all_stacks": {"electron_barrier_ev": 0.47, "hole_barrier_ev": 2.103, "percent_with_a_gap": 100.0}, "partly_crystallised": false, "strongest_bragg_peak_of_the_cations": 0.28, "closest_pair_across_without_hydrogen": {"atoms": "S–O", "angstrom": 2.97}, "hydrogens_on_no_anion": 0, "oxygens_with_two_or_more_hydrogens": 1, "quench_ps": 13.8, "structure_from_learned_potential": {"lattice_angstrom": [[11.0, 0.0, 0.0], [-5.5, 9.526, 0.0], [0.0, 0.0, 24.485]], "sites_fractional": [["Mo", 0.1501, 0.6566, 0.0647], ["S", 0.815, 0.3206, 0.0016], ["S", 0.8157, 0.3243, 0.1284], ["Mo", 0.3157, 0.9904, 0.0657], ["S", 0.9837, 0.6577, 0.0014], ["S", 0.9796, 0.6544, 0.1265], ["Mo", 0.1498, 0.1568, 0.0651], ["S", 0.8155, 0.8235, 0.0014], ["S", 0.8161, 0.8233, 0.1284], ["Mo", 0.3165, 0.4902, 0.0651], ["S", 0.9827, 0.1561, 0.0017], ["S", 0.9827, 0.156, 0.1284], ["Mo", 0.4832, 0.8233, 0.0653], ["S", 0.1498, 0.4897, 0.0015], ["S", 0.1493, 0.4902, 0.1285], ["Mo", 0.4822, 0.3241, 0.0655], ["S", 0.1507, 0.9912, 0.0016], ["S", 0.1488, 0.9904, 0.1288], ["Mo", 0.649, 0.6564, 0.0649], ["S", 0.3163, 0.3238, 0.0018], ["S", 0.3156, 0.3239, 0.1288], ["Mo", 0.8156, 0.9895, 0.0651], ["S", 0.4828, 0.6571, 0.0016], ["S", 0.4831, 0.6566, 0.1286], ["Mo", 0.6489, 0.1557, 0.0657], ["S", 0.3173, 0.8246, 0.0019], ["S", 0.316, 0.8234, 0.1285], ["Mo", 0.8136, 0.488, 0.0639], ["S", 0.4824, 0.1574, 0.0031], ["S", 0.4825, 0.1574, 0.1292], ["Mo", 0.9829, 0.8247, 0.0646], ["S", 0.6474, 0.4895, 0.0012], ["S", 0.6498, 0.4906, 0.1284], ["Mo", 0.9825, 0.3227, 0.0652], ["S", 0.649, 0.9895, 0.0018], ["S", 0.6498, 0.9897, 0.129], ["O", 0.6967, 0.2143, 0.3667], ["O", 0.8328, 0.7536, 0.4087], ["Ti", 0.1121, 0.1659, 0.5853], ["O", 0.0364, 0.2373, 0.427], ["O", 0.1313, 0.0058, 0.5735], ["Ti", 0.9362, 0.2145, 0.6794], ["O", 0.4323, 0.7515, 0.7339], ["Ti", 0.1765, 0.3639, 0.3757], ["Ti", 0.2417, 0.1491, 0.3432], ["O", 0.187, 0.7184, 0.5215], ["O", 0.2198, 0.9488, 0.4763], ["Ti", 0.2718, 0.8282, 0.444], ["O", 0.8784, 0.4532, 0.549], ["O", 0.0735, 0.0256, 0.3936], ["Ti", 0.9695, 0.8301, 0.5517], ["O", 0.847, 0.1286, 0.3263], ["Ti", 0.0194, 0.582, 0.4901], ["O", 0.8327, 0.487, 0.9], ["O", 0.5237, 0.0937, 0.8802], ["O", 0.9162, 0.6838, 0.499], ["O", 0.5567, 0.2527, 0.7295], ["O", 0.2974, 0.2117, 0.7612], ["O", 0.7495, 0.6392, 0.8189], ["Ti", 0.9193, 0.4591, 0.6276], ["O", 0.5859, 0.5629, 0.592], ["O", 0.3157, 0.5353, 0.3928], ["O", 0.8749, 0.4992, 0.4216], ["Ti", 0.1216, 0.7722, 0.6643], ["Ti", 0.477, 0.3479, 0.7596], ["O", 0.8227, 0.8706, 0.3107], ["O", 0.606, 0.7667, 0.3923], ["O", 0.0157, 0.1182, 0.6481], ["O", 0.049, 0.3348, 0.729], ["O", 0.233, 0.2046, 0.509], ["O", 0.3976, 0.006, 0.5648], ["Ti", 0.766, 0.5683, 0.4405], ["O", 0.0145, 0.7349, 0.6049], ["O", 0.6528, 0.2355, 0.5826], ["O", 0.5733, 0.0249, 0.7756], ["O", 0.6308, 0.7774, 0.6566], ["O", 0.8379, 0.3402, 0.6912], ["O", 0.1098, 0.5247, 0.6064], ["Ti", 0.9662, 0.8734, 0.3467], ["O", 0.0077, 0.7328, 0.3395], ["O", 0.2817, 0.27, 0.4083], ["Ti", 0.4623, 0.6613, 0.4383], ["O", 0.1937, 0.2758, 0.3152], ["O", 0.4551, 0.1946, 0.4694], ["O", 0.9589, 0.5884, 0.7974], ["O", 0.4118, 0.7862, 0.4578], ["O", 0.4161, 0.1783, 0.3309], ["O", 0.5749, 0.3618, 0.8279], ["Ti", 0.6488, 0.3967, 0.5695], ["O", 0.8017, 0.3296, 0.792], ["Ti", 0.7935, 0.4968, 0.8292], ["O", 0.4376, 0.5199, 0.803], ["O", 0.286, 0.9594, 0.8082], ["O", 0.1387, 0.9769, 0.3039], ["Ti", 0.9234, 0.2988, 0.5299], ["O", 0.6319, 0.7402, 0.495], ["Ti", 0.2598, 0.6717, 0.582], ["Ti", 0.0096, 0.5592, 0.3526], ["O", 0.9392, 0.944, 0.4879], ["Ti", 0.6071, 0.8882, 0.7126], ["O", 0.065, 0.442, 0.4936], ["O", 0.4044, 0.777, 0.845], ["O", 0.2826, 0.7886, 0.6377], ["O", 0.3095, 0.9083, 0.3749], ["O", 0.9099, 0.2801, 0.6086], ["Ti", 0.9953, 0.467, 0.753], ["Ti", 0.8313, 0.7912, 0.7734], ["O", 0.4534, 0.3046, 0.5692], ["O", 0.4127, 0.6434, 0.5725], ["O", 0.0941, 0.7569, 0.2352], ["O", 0.7035, 0.8447, 0.7648], ["O", 0.9556, 0.2985, 0.2374], ["O", 0.1735, 0.5513, 0.7861], ["O", 0.5596, 0.009, 0.6672], ["Ti", 0.4429, 0.9552, 0.8286], ["O", 0.7823, 0.0889, 0.7166], ["O", 0.1788, 0.657, 0.3166], ["O", 0.9971, 0.1737, 0.5322], ["O", 0.5549, 0.4936, 0.7079], ["Ti", 0.084, 0.1218, 0.4623], ["Ti", 0.4039, 0.4512, 0.5632], ["O", 0.3698, 0.9559, 0.2656], ["Ti", 0.5622, 0.0474, 0.5966], ["Ti", 0.2088, 0.8358, 0.3115], ["O", 0.7971, 0.2205, 0.4749], ["O", 0.2457, 0.351, 0.6009], ["O", 0.6527, 0.4577, 0.498], ["Ti", 0.3249, 0.0915, 0.5229], ["O", 0.002, 0.3787, 0.3616], ["O", 0.8827, 0.4717, 0.298], ["O", 0.8139, 0.8083, 0.5814], ["Ti", 0.7682, 0.8535, 0.4492], ["Ti", 0.4622, 0.3569, 0.4497], ["O", 0.7777, 0.0118, 0.4159], ["O", 0.5663, 0.9477, 0.3184], ["O", 0.8377, 0.7242, 0.7055], ["Ti", 0.6859, 0.6136, 0.6631], ["Ti", 0.5382, 0.1079, 0.3178], ["O", 0.1227, 0.6639, 0.4232], ["Ti", 0.6909, 0.2024, 0.7394], ["Ti", 0.624, 0.7734, 0.5785], ["Ti", 0.1874, 0.016, 0.7668], ["O", 0.6313, 0.9379, 0.567], ["Ti", 0.8372, 0.286, 0.2915], ["Ti", 0.8429, 0.21, 0.4046], ["O", 0.0079, 0.9378, 0.7908], ["O", 0.1685, 0.9305, 0.7025], ["O", 0.5938, 0.4722, 0.4023], ["Ti", 0.7148, 0.9415, 0.3415], ["Ti", 0.3582, 0.6399, 0.793], ["O", 0.7578, 0.4984, 0.6319], ["O", 0.0245, 0.5896, 0.6927], ["O", 0.4152, 0.4837, 0.4867], ["O", 0.6557, 0.2002, 0.2629], ["H", 0.008, 0.2505, 0.242], ["H", 0.1523, 0.7615, 0.2048], ["H", 0.0245, 0.6584, 0.2402], ["H", 0.4137, 0.9075, 0.2493], ["H", 0.5335, 0.572, 0.817], ["H", 0.9289, 0.5188, 0.9094], ["H", 0.4947, 0.0949, 0.9173], ["H", 0.5503, 0.2718, 0.845]]}, "structure_after_r2scan": {"lattice_angstrom": [[11.0, 0.0, 0.0], [-5.5, 9.526, 0.0], [0.0, 0.0, 24.485]], "sites_fractional": [["Mo", 0.1249, 0.6252, 0.0692], ["S", 0.791, 0.2902, 0.0058], ["S", 0.7917, 0.2925, 0.1333], ["Mo", 0.2912, 0.9593, 0.0697], ["S", 0.9585, 0.626, 0.0059], ["S", 0.9552, 0.6228, 0.1319], ["Mo", 0.1251, 0.1259, 0.0694], ["S", 0.7916, 0.7926, 0.0057], ["S", 0.7918, 0.792, 0.1335], ["Mo", 0.2918, 0.4593, 0.0692], ["S", 0.958, 0.1254, 0.0059], ["S", 0.9586, 0.1257, 0.1334], ["Mo", 0.4592, 0.7923, 0.0697], ["S", 0.1245, 0.4586, 0.0054], ["S", 0.1257, 0.4596, 0.133], ["Mo", 0.4582, 0.293, 0.0696], ["S", 0.1251, 0.9593, 0.0056], ["S", 0.1245, 0.9597, 0.1333], ["Mo", 0.6252, 0.6254, 0.0695], ["S", 0.2916, 0.2925, 0.0056], ["S", 0.2914, 0.2929, 0.1334], ["Mo", 0.7917, 0.9588, 0.0698], ["S", 0.4589, 0.6262, 0.0056], ["S", 0.4586, 0.6251, 0.1333], ["Mo", 0.6251, 0.1253, 0.0701], ["S", 0.2924, 0.7929, 0.0059], ["S", 0.2919, 0.7921, 0.1328], ["Mo", 0.79, 0.4572, 0.0688], ["S", 0.4585, 0.1258, 0.0065], ["S", 0.4581, 0.1263, 0.1336], ["Mo", 0.9583, 0.7928, 0.0694], ["S", 0.6241, 0.4588, 0.0053], ["S", 0.6251, 0.4586, 0.1333], ["Mo", 0.9583, 0.2923, 0.0697], ["S", 0.6252, 0.959, 0.006], ["S", 0.6254, 0.9589, 0.1339], ["O", 0.7114, 0.236, 0.3619], ["O", 0.844, 0.7682, 0.4074], ["Ti", 0.1208, 0.1837, 0.5829], ["O", 0.0476, 0.2501, 0.4234], ["O", 0.1433, 0.0255, 0.5712], ["Ti", 0.938, 0.2166, 0.6778], ["O", 0.4404, 0.758, 0.7321], ["Ti", 0.189, 0.3795, 0.3736], ["Ti", 0.2526, 0.1639, 0.3408], ["O", 0.1997, 0.7318, 0.5208], ["O", 0.2263, 0.9627, 0.4765], ["Ti", 0.2836, 0.8465, 0.443], ["O", 0.8885, 0.4681, 0.5476], ["O", 0.0872, 0.0396, 0.3916], ["Ti", 0.983, 0.8475, 0.5499], ["O", 0.8572, 0.1429, 0.3268], ["Ti", 0.0315, 0.5976, 0.4894], ["O", 0.8163, 0.4549, 0.9001], ["O", 0.5198, 0.0965, 0.876], ["O", 0.9275, 0.6986, 0.4982], ["O", 0.5474, 0.2543, 0.7305], ["O", 0.2912, 0.2119, 0.7628], ["O", 0.7471, 0.6245, 0.819], ["Ti", 0.9251, 0.4651, 0.6262], ["O", 0.5989, 0.5747, 0.5901], ["O", 0.3275, 0.5514, 0.3916], ["O", 0.8882, 0.5146, 0.4203], ["Ti", 0.128, 0.7761, 0.6632], ["Ti", 0.4683, 0.3519, 0.7623], ["O", 0.833, 0.8863, 0.3098], ["O", 0.6167, 0.7811, 0.3913], ["O", 0.0299, 0.1328, 0.6465], ["O", 0.038, 0.3276, 0.7322], ["O", 0.2451, 0.2239, 0.5064], ["O", 0.4039, 0.02, 0.564], ["Ti", 0.7779, 0.5833, 0.4377], ["O", 0.0259, 0.7511, 0.6038], ["O", 0.6673, 0.2485, 0.5746], ["O", 0.5867, 0.0248, 0.7733], ["O", 0.6431, 0.778, 0.6584], ["O", 0.8366, 0.3386, 0.6882], ["O", 0.1193, 0.5422, 0.6052], ["Ti", 0.9777, 0.8886, 0.3445], ["O", 0.0185, 0.7469, 0.3392], ["O", 0.2927, 0.2864, 0.4057], ["Ti", 0.4726, 0.6768, 0.4376], ["O", 0.2024, 0.2893, 0.3129], ["O", 0.4623, 0.207, 0.4663], ["O", 0.9595, 0.5827, 0.8001], ["O", 0.4237, 0.8034, 0.4563], ["O", 0.4273, 0.1952, 0.329], ["O", 0.565, 0.3554, 0.8285], ["Ti", 0.6608, 0.411, 0.566], ["O", 0.7947, 0.3286, 0.7867], ["Ti", 0.7898, 0.4779, 0.829], ["O", 0.4341, 0.5161, 0.8012], ["O", 0.2951, 0.9571, 0.8005], ["O", 0.1489, 0.9912, 0.3016], ["Ti", 0.9263, 0.3092, 0.527], ["O", 0.6419, 0.7585, 0.4949], ["Ti", 0.2728, 0.6867, 0.5815], ["Ti", 0.0236, 0.5752, 0.3513], ["O", 0.952, 0.9584, 0.4855], ["Ti", 0.6279, 0.8866, 0.7178], ["O", 0.0704, 0.4526, 0.4914], ["O", 0.4068, 0.7785, 0.8425], ["O", 0.2954, 0.8028, 0.6377], ["O", 0.316, 0.9257, 0.374], ["O", 0.9228, 0.2921, 0.6063], ["Ti", 0.9845, 0.4626, 0.7512], ["Ti", 0.8372, 0.7767, 0.776], ["O", 0.4644, 0.3178, 0.5667], ["O", 0.4248, 0.6549, 0.5716], ["O", 0.0991, 0.7643, 0.2348], ["O", 0.709, 0.8365, 0.769], ["O", 0.9689, 0.3066, 0.2397], ["O", 0.177, 0.5587, 0.779], ["O", 0.5714, 0.0629, 0.6684], ["Ti", 0.4503, 0.956, 0.825], ["O", 0.7842, 0.0758, 0.7088], ["O", 0.1934, 0.674, 0.3168], ["O", 0.0052, 0.1874, 0.5289], ["O", 0.5499, 0.4912, 0.7066], ["Ti", 0.0961, 0.1362, 0.46], ["Ti", 0.4148, 0.465, 0.5603], ["O", 0.3807, 0.9703, 0.2643], ["Ti", 0.5689, 0.0662, 0.5963], ["Ti", 0.2196, 0.8518, 0.3099], ["O", 0.8037, 0.231, 0.4712], ["O", 0.2559, 0.3681, 0.5978], ["O", 0.6631, 0.4732, 0.495], ["Ti", 0.3337, 0.1075, 0.522], ["O", 0.0144, 0.3955, 0.3607], ["O", 0.8988, 0.4901, 0.2953], ["O", 0.8271, 0.8284, 0.5785], ["Ti", 0.7794, 0.8679, 0.4482], ["Ti", 0.4747, 0.3711, 0.4466], ["O", 0.7896, 0.0256, 0.4148], ["O", 0.5759, 0.9649, 0.3184], ["O", 0.8382, 0.7152, 0.7074], ["Ti", 0.6845, 0.611, 0.6637], ["Ti", 0.5508, 0.1257, 0.315], ["O", 0.1357, 0.6816, 0.4227], ["Ti", 0.6711, 0.1939, 0.7296], ["Ti", 0.636, 0.7855, 0.5792], ["Ti", 0.1887, 0.014, 0.7653], ["O", 0.6361, 0.9478, 0.5734], ["Ti", 0.8454, 0.3019, 0.2897], ["Ti", 0.8573, 0.2256, 0.4009], ["O", 0.0129, 0.9239, 0.7937], ["O", 0.1642, 0.9338, 0.6995], ["O", 0.607, 0.4857, 0.399], ["Ti", 0.7228, 0.9539, 0.341], ["Ti", 0.3574, 0.6424, 0.7892], ["O", 0.7623, 0.5014, 0.6308], ["O", 0.0221, 0.591, 0.6911], ["O", 0.4283, 0.4995, 0.4839], ["O", 0.6663, 0.2163, 0.2596], ["H", 0.0292, 0.2681, 0.247], ["H", 0.1562, 0.7544, 0.2069], ["H", 0.0234, 0.6693, 0.2424], ["H", 0.4249, 0.9222, 0.2478], ["H", 0.5231, 0.5659, 0.8209], ["H", 0.91, 0.4995, 0.915], ["H", 0.509, 0.0997, 0.915], ["H", 0.5394, 0.2635, 0.8444]]}, "definitions": "The barrier for holes is the channel's valence edge less the insulator's, and that for electrons is the insulator's conduction edge less the channel's. By our own rule, the glass's valence edge passes over one filled level for every 20 anions, which in oxides usually puts it 0.2 to 0.7 eV under the highest, and with nitrogen can put it further. Its conduction edge passes over up to as many empty levels that are spread over fewer than ten atoms.", "run_times": ["r²SCAN and HSE06 on the channel in our DFT code, 2 runs (3 to 12 atoms): 8 to 30 s each on 16 vCPUs (AMD EPYC, Intel Xeon).", "melt, quench and vibrations of the glass with PET-MAD, 6 runs (105 atoms): 1,273 to 3,228 s each on 4 vCPUs (AMD EPYC, Intel Xeon).", "r²SCAN relaxation of the glass in our DFT code, 6 runs (105 atoms): 143 to 1,404 s each on 16 vCPUs (AMD EPYC, Intel Xeon).", "levels of the glass in our DFT code, once with HSE06 and twice with dielectric-dependent PBE0, 6 runs (105 atoms): 282 to 732 s each on 16 vCPUs (AMD EPYC).", "melt and quench of the film with PET-MAD, 16 runs (126 atoms): 887 to 2,590 s each on 4 vCPUs (AMD EPYC, Intel Xeon).", "relaxation of the sheet on the film with PET-MAD and D3, 16 runs (162 atoms): 304 to 731 s each on 4 vCPUs (AMD EPYC, Intel Xeon).", "r²SCAN+rVV10 relaxation of the stack in our DFT code, 16 runs (162 atoms): 61 to 125 s each on 16 vCPUs (AMD EPYC, Intel Xeon)."]}